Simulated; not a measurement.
{"material": "amorphous ZrO₂", "defect": "Se in place of Zr", "method": "These results are calculated by density functional theory, in the hybrid HSE06 unless a key names another functional. The film is modelled by 6 periodic cells, with no surface, which were chosen from 12 for a low energy and a wide gap. First the learned potential PET-MAD-S 1.6 quenched them from the melt at about 70 K/ps, with springs to keep hot anions from pairing. r²SCAN then aged each by keeping whichever of over 100 local disturbances lowered it, and r²SCAN+rVV10 relaxed it to zero stress. Plain r²SCAN then relaxed its atoms once more. Each site is a random Zr atom of a cell. The film only relaxes about the defect, and isn't melted or annealed with it, so an impurity that was there during growth may be bonded otherwise. Our plane-wave PAW DFT code relaxed each charge at fixed volume and spin, first in r²SCAN (500 eV) from distorted starts and from the neighbouring charges' structures, and then in HSE06 (450 eV) from the best of those, at Γ. Spin–orbit coupling and zero-point motion are left out. Charged cells have Kumagai and Oba's correction, and vertical levels that of Gake et al., both in our own code, with the film's dielectric constants from perturbation theory in r²SCAN, at Γ in one to three of its cells.", "known_error": "In our tests, mostly on vacancies, H and main-group guests in oxides and nitrides, a site's thermodynamic level in HSE06 moved by 0.05 eV in VASP at the same structures (root mean square), by 0.2 in a cell four times as large, and by 0.2 with 60% more starts, which moved a mean of six sites by 0.1. Most hardly moved, and a few by 1 eV or more. Those starts moved HSE06's vertical levels by 0.4 eV, and formation energies in both HSE06 and r²SCAN by 0.2, apart from two sites in Si₃N₄. Where we compared them, HSE06's gaps of such cells lay from about 1.5 eV under measured ones (SiO₂ and AlN) to about 1 over (Nb₂O₅), so whether a level near an edge is in a real film's gap isn't settled.", "check_against_measurements": "In HSE06, eleven vertical levels in amorphous oxides were 0.9 eV from measured absorption, photoemission and detrapping energies (root mean square), which misses our bar of 0.6, though an absorption also has the attraction that these leave out. The error in a change was 1.2 eV, against 2.1 for predicting none. HSE06's thermodynamic levels in two silicate glasses failed against redox potentials in melts: under 80% of pairs were in order, and changes were worse than predicting none. A melt compensates each charge and these cells don't, and the errors follow the defect's charge, by about 1 eV for each unit.", "definitions": "A level is the Fermi level at which two relaxed charges are equal in energy, whatever barrier lies between them. A vertical level keeps the atoms of its first charge, and has no attraction between electron and hole. Each method's edges are its own highest filled and lowest empty levels of the same cell with nothing added. They can be tail states, and they and the film's own traps can lie on the miscoordinated atoms that a fast quench leaves. U is the level at which a charge gains an electron less that at which it loses one. It is given only at sites where every carrier is on or beside the defect, and the spin on the Se changes in both steps with no bond between anions made or broken, so its mean needn't be the difference of the mean levels. A carrier counts as spread if under about half of it lies in a sphere of 15 atoms' volume. So small a cell can't hold a shallow, hydrogen-like state. A state with no unpaired electron is spin-restricted. Each method has its own state of each charge, which is the lowest that it found, except that one with a spread carrier has to be 0.7 eV lower to count, and one with a carrier trapped elsewhere 0.5 eV. Charges that weren't tried can be lower, as the film itself can trap further carriers. A bond is any contact within 0.45 Å of the covalent radii's sum that no third atom bridges at over 80°. Formation energies have the Fermi level at the method's own valence edge, and exchange atoms with trigonal Se and ω-Zr. They leave out what the glass itself gained, where undoing the defect shows a gain. If the Se held all the change, its formal valence would be the charge plus 4. An atom's spin or share is that in its Voronoi cell.", "charges_tried": ["+2", "+1", "0", "−1"], "site": "1 of 6", "place_angstrom": [9.64, 2.4, 0.26], "bonds_of_the_Zr_that_was_there_in_r2scan": "O at 2.06, O at 2.12, O at 2.15, O at 2.21, O at 2.22, O at 2.24, O at 2.27 Å", "the_host_cells_atoms_by_number_of_bonds_in_r2scan": {"O": {"2": 1, "3": 48, "4": 23}, "Zr": {"5": 1, "6": 12, "7": 23}}, "structure_before_relaxing_made_from_the_r2scan_host": {"lattice_angstrom": [[10.781, -0.243, 0.271], [-0.239, 11.402, 0.036], [0.272, 0.034, 10.858]], "positions_angstrom": {"O1": [11.08, 0.84, 10.55], "O2": [0.97, 1.37, 7.25], "O3": [10.12, 6.13, 8.56], "O4": [5.57, 4.63, 1.1], "O5": [1.54, 9.35, 1.35], "O6": [9.0, 8.12, 9.72], "O7": [5.75, 11.24, 7.45], "O8": [2.54, 5.81, 5.42], "O9": [9.94, 6.13, 0.72], "O10": [10.01, 3.56, 1.99], "O11": [0.52, 10.02, 9.43], "O12": [8.1, 4.27, 5.64], "O13": [11.04, 8.69, 3.85], "O14": [5.45, 4.95, 3.89], "O15": [10.36, 9.97, 7.36], "O16": [4.99, 7.62, 0.93], "O17": [-0.52, 7.84, 6.15], "O18": [5.62, 1.86, 1.36], "O19": [8.41, 4.07, 10.84], "O20": [6.07, 11.73, 3.92], "O21": [2.15, 5.17, 8.2], "O22": [10.06, 2.67, 4.63], "O23": [7.68, 6.67, 6.72], "O24": [0.89, 3.88, 10.21], "O25": [4.41, 1.62, 6.08], "O26": [2.54, 5.73, 0.32], "O27": [3.29, 10.88, 4.7], "O28": [9.12, -0.2, 4.6], "O29": [1.23, 0.35, 2.14], "O30": [2.76, -0.11, 10.47], "O31": [3.28, 3.02, 0.6], "O32": [5.83, 7.79, 3.59], "O33": [5.27, 1.02, 9.83], "O34": [-0.43, 5.56, 4.37], "O35": [0.93, 6.89, 2.11], "O36": [8.14, 5.87, 2.97], "O37": [4.39, 6.22, 8.71], "O38": [1.71, 8.08, 8.19], "O39": [9.53, 9.22, 1.45], "O40": [6.79, 6.54, 9.44], "O41": [3.18, 8.34, 5.77], "O42": [7.19, 1.91, 5.92], "O43": [7.02, 2.24, 8.62], "O44": [8.09, 4.61, 8.17], "O45": [1.83, 4.36, 2.76], "O46": [7.95, 9.43, 6.35], "O47": [5.34, 3.95, 9.29], "O48": [3.11, 2.7, 8.68], "O49": [8.62, 0.52, 7.54], "O50": [9.14, 12.41, 2.06], "O51": [3.34, 8.42, 10.37], "O52": [5.46, 3.86, 6.73], "O53": [7.6, 7.27, 0.99], "O54": [1.35, 13.51, 4.16], "O55": [4.26, 8.84, 8.1], "O56": [7.71, 1.47, 0.09], "O57": [8.6, 8.17, 4.15], "O58": [2.2, 3.26, 6.22], "O59": [4.01, -0.4, 2.04], "O60": [6.9, -1.09, 1.78], "O61": [2.76, 11.06, 7.49], "O62": [4.19, 2.66, 3.62], "O63": [8.66, 10.75, 9.94], "O64": [9.89, 2.33, 8.91], "O65": [3.8, 6.16, 2.57], "O66": [6.35, 9.64, 9.93], "O67": [5.17, 6.74, 6.21], "O68": [7.3, 2.79, 3.3], "O69": [0.91, -0.24, 4.74], "O70": [3.38, 8.62, 3.16], "O71": [10.54, 3.9, 6.92], "O72": [5.75, 9.67, 5.21], "Zr73": [6.19, 6.28, 2.16], "Zr74": [4.95, 2.17, 7.93], "Zr75": [7.76, 9.18, 0.33], "Zr76": [7.16, 0.15, 9.12], "Zr77": [3.02, 6.83, 7.28], "Zr78": [8.75, 6.02, 10.06], "Zr79": [9.77, 7.43, 2.54], "Zr80": [0.27, 10.77, 0.55], "Zr81": [10.62, 0.96, 3.77], "Zr82": [2.57, 9.82, 9.11], "Zr83": [2.13, -1.22, 3.24], "Zr84": [5.73, 3.05, 4.8], "Zr85": [5.13, 9.99, 3.16], "Zr86": [10.4, 0.12, 8.64], "Zr87": [6.22, 5.5, 7.68], "Zr88": [3.86, 4.08, 2.33], "Zr89": [1.07, 3.33, 8.03], "Zr90": [5.27, 7.92, 9.79], "Zr91": [7.38, -0.11, 5.74], "Zr92": [3.96, 6.89, 4.46], "Zr93": [7.01, 7.96, 5.35], "Zr94": [8.51, 2.8, 7.26], "Zr95": [2.76, 7.63, 1.37], "Zr96": [10.51, 8.19, 8.39], "Zr97": [3.4, 4.5, 9.7], "Zr98": [1.14, 4.1, 4.72], "Zr99": [0.68, 5.1, 1.08], "Zr100": [4.07, 1.07, 11.47], "Zr101": [4.12, 10.05, 6.43], "Zr102": [8.82, 4.11, 3.72], "Zr103": [6.63, 3.13, 10.69], "Zr104": [2.4, 1.22, 5.74], "Zr105": [7.3, 1.0, 2.21], "Zr106": [9.49, 5.68, 6.56], "Zr107": [9.9, 9.42, 5.4], "Se108": [9.64, 2.4, 0.26]}}, "gap_in_hse06_ev": 5.28, "gap_in_r2scan_ev": 4.11, "levels": [{"charges": "+2/+1", "above_valence_edge_in_hse06_ev": 1.98, "below_conduction_edge_in_hse06_ev": 3.3, "above_valence_edge_in_r2scan_ev": 1.11}, {"charges": "+1/0", "above_valence_edge_in_hse06_ev": 1.13, "below_conduction_edge_in_hse06_ev": 4.15, "above_valence_edge_in_r2scan_ev": 0.41}, {"charges": "0/−1", "above_valence_edge_in_hse06_ev": 3.68, "below_conduction_edge_in_hse06_ev": 1.6, "above_valence_edge_in_r2scan_ev": 2.75}, {"charges": "+2/0", "above_valence_edge_in_hse06_ev": 1.56, "below_conduction_edge_in_hse06_ev": 3.72, "above_valence_edge_in_r2scan_ev": 0.76}], "vertical_levels": [{"from_charge": "+2", "to_charge": "+1", "above_valence_edge_in_hse06_ev": 4.22, "below_conduction_edge_in_hse06_ev": 1.06}, {"from_charge": "+1", "to_charge": "+2", "above_valence_edge_in_hse06_ev": 0.09, "below_conduction_edge_in_hse06_ev": 5.19}, {"from_charge": "+1", "to_charge": "0", "above_valence_edge_in_hse06_ev": 2.75, "below_conduction_edge_in_hse06_ev": 2.53}, {"from_charge": "0", "to_charge": "+1", "above_valence_edge_in_hse06_ev": -0.14, "below_conduction_edge_in_hse06_ev": 5.42, "notes_on_hse06": ["Here it lies within the valence band."]}, {"from_charge": "−1", "to_charge": "0", "above_valence_edge_in_hse06_ev": 1.18, "below_conduction_edge_in_hse06_ev": 4.1}], "u_by_charge_in_hse06_ev": {"+1": -0.85, "0": 2.55}, "states_in_hse06": [{"charge": "+2", "unpaired_electrons": 0, "lowest_of_the_charges_tried_at_fermi_levels": "below 1.56 eV", "formation_energy_in_r2scan_ev": 8.03, "correction_included_in_hse06_ev": 0.12, "bonds_of_the_added_Se": "O at 1.65, O at 1.70, O at 1.70, O at 1.75, O at 1.86 Å", "other_minima": [{"uncorrected_energy_over_this_in_hse06_ev": 0.62, "unpaired_electrons": 0}], "unpaired_electrons_tried_in_either_method": [0], "starts": {"HSE06": 3, "r²SCAN": 22}, "largest_force_ev_per_angstrom": 0.019, "relaxed_positions_of_atoms_that_moved_over_0.15_angstrom": {"O1": [10.99, 1.17, 10.71], "O2": [1.13, 1.26, 7.61], "O3": [9.96, 6.36, 8.44], "O4": [5.53, 4.23, 1.31], "O5": [1.29, 9.24, 1.28], "O6": [9.11, 8.31, 9.8], "O7": [5.82, 10.82, 7.17], "O8": [2.35, 5.73, 5.61], "O9": [9.91, 6.25, 1.43], "O10": [10.17, 3.22, 2.28], "O11": [0.5, 10.31, 9.41], "O12": [8.14, 4.3, 5.92], "O13": [11.46, 8.8, 4.04], "O14": [4.52, 4.34, 4.37], "O15": [10.16, 10.06, 7.39], "O16": [4.48, 6.43, 0.05], "O17": [-0.03, 7.98, 6.18], "O18": [6.0, 1.61, 0.62], "O19": [7.87, 5.13, 11.22], "O21": [1.96, 5.28, 8.49], "O22": [10.04, 2.66, 4.83], "O23": [7.99, 6.67, 6.28], "O24": [0.28, 3.85, 10.58], "O26": [2.09, 5.71, 0.32], "O28": [9.26, -0.2, 4.54], "O30": [2.66, 0.0, 10.59], "O31": [3.19, 2.9, 0.7], "O32": [6.17, 8.0, 2.87], "O33": [4.86, 0.65, 9.38], "O34": [-0.44, 5.49, 4.16], "O35": [1.35, 6.91, 2.4], "O36": [7.45, 5.7, 3.36], "O37": [4.39, 6.13, 8.26], "O38": [1.71, 8.19, 8.54], "O39": [9.48, 9.42, 1.39], "O40": [6.84, 6.92, 8.61], "O41": [3.37, 8.0, 5.75], "O42": [7.16, 1.78, 5.83], "O43": [6.86, 2.09, 8.76], "O44": [7.81, 4.5, 8.59], "O45": [1.91, 4.42, 2.97], "O46": [8.05, 9.26, 5.93], "O47": [5.27, 3.91, 9.45], "O48": [3.01, 2.99, 8.87], "O49": [8.44, 0.44, 7.47], "O51": [3.68, 8.8, 10.6], "O52": [5.69, 3.7, 6.79], "O53": [6.85, 7.51, 0.3], "O54": [1.47, 13.52, 4.28], "O56": [8.35, 2.42, 0.41], "O57": [9.06, 8.07, 3.95], "O58": [2.15, 3.13, 6.4], "O60": [6.94, -0.9, 1.65], "O61": [2.76, 10.81, 7.33], "O62": [4.54, 2.12, 3.08], "O63": [8.43, 11.1, 10.02], "O64": [9.86, 2.33, 8.48], "O65": [4.16, 6.1, 2.5], "O67": [5.59, 6.56, 5.54], "O70": [3.52, 8.64, 2.92], "O71": [10.8, 4.25, 6.92], "O72": [5.81, 9.44, 4.95], "Zr73": [6.27, 6.13, 1.74], "Zr74": [4.76, 2.37, 8.09], "Zr75": [7.71, 9.38, 0.29], "Zr76": [6.86, -0.01, 8.88], "Zr77": [2.74, 6.87, 7.38], "Zr78": [8.4, 6.35, 9.73], "Zr79": [10.45, 7.88, 2.48], "Zr81": [10.72, 1.03, 3.88], "Zr82": [2.68, 9.99, 9.19], "Zr83": [2.35, -1.11, 3.18], "Zr84": [5.51, 2.56, 4.79], "Zr85": [5.23, 9.9, 3.02], "Zr86": [10.19, 0.25, 8.6], "Zr87": [6.46, 5.53, 7.12], "Zr88": [3.84, 3.84, 2.41], "Zr90": [5.3, 7.86, 9.59], "Zr91": [7.45, -0.28, 5.58], "Zr92": [3.87, 6.4, 4.49], "Zr93": [7.2, 7.77, 4.71], "Zr94": [8.22, 2.73, 7.33], "Zr95": [2.95, 7.49, 1.28], "Zr96": [10.58, 8.38, 8.45], "Zr97": [3.49, 4.82, 9.78], "Zr98": [1.14, 4.02, 4.86], "Zr99": [0.6, 5.22, 1.52], "Zr100": [4.19, 1.08, 11.39], "Zr101": [4.21, 9.78, 6.3], "Zr102": [8.63, 4.13, 3.98], "Zr103": [6.88, 3.51, 10.53], "Zr104": [2.32, 1.04, 5.96], "Zr105": [7.26, 1.12, 2.11], "Zr106": [9.84, 5.93, 6.38], "Se108": [9.96, 2.33, 0.8]}}, {"charge": "+1", "unpaired_electrons": 1, "carriers": "on or beside the defect", "formation_energy_in_r2scan_ev": 9.14, "correction_included_in_hse06_ev": 0.01, "bonds_of_the_added_Se": "O at 1.67, O at 1.75, O at 1.79, O at 1.96, O at 2.08 Å", "atoms_with_most_spin": [{"atom": "Se108", "spin": 0.27}, {"atom": "O50", "spin": 0.22, "from_the_added_atom_angstrom": 2.1, "bonds": "Se at 2.08, Zr at 2.09, Zr at 2.17 Å"}, {"atom": "O10", "spin": 0.18, "from_the_added_atom_angstrom": 2.0, "bonds": "Se at 1.96, Zr at 2.09, Zr at 2.16 Å"}, {"atom": "O24", "spin": 0.14, "from_the_added_atom_angstrom": 1.8, "bonds": "Se at 1.75, Zr at 2.31, Zr at 2.56 Å"}], "unpaired_electrons_tried_in_either_method": [1], "starts": {"HSE06": 1, "r²SCAN": 23}, "largest_force_ev_per_angstrom": 0.055, "relaxed_positions_of_atoms_that_moved_over_0.15_angstrom": {"O1": [10.88, 1.09, 10.59], "O2": [1.1, 1.23, 7.53], "O3": [10.0, 6.34, 8.55], "O4": [5.34, 4.36, 1.14], "O5": [1.28, 9.28, 1.3], "O6": [9.07, 8.42, 9.74], "O7": [5.77, 10.84, 7.19], "O8": [2.39, 5.69, 5.61], "O9": [10.01, 6.46, 0.91], "O10": [9.78, 3.78, 2.12], "O11": [0.54, 10.28, 9.37], "O12": [8.23, 4.28, 5.96], "O13": [11.38, 8.77, 3.98], "O14": [4.48, 4.27, 4.31], "O15": [10.17, 10.06, 7.35], "O16": [4.8, 7.0, 0.48], "O17": [-0.17, 7.94, 6.16], "O18": [6.03, 1.64, 0.6], "O19": [7.86, 5.07, 11.35], "O21": [2.01, 5.18, 8.47], "O23": [7.9, 6.67, 6.5], "O24": [0.36, 3.88, 10.41], "O26": [2.35, 5.66, 0.35], "O27": [3.44, 10.74, 4.61], "O30": [2.7, 0.03, 10.56], "O31": [3.14, 2.92, 0.56], "O32": [5.98, 7.92, 3.08], "O33": [4.88, 0.6, 9.41], "O35": [1.2, 6.91, 2.27], "O36": [7.41, 5.75, 3.49], "O37": [4.4, 6.15, 8.43], "O38": [1.7, 8.18, 8.41], "O39": [9.52, 9.56, 1.37], "O40": [6.88, 6.77, 9.02], "O41": [3.35, 7.99, 5.76], "O42": [7.13, 1.76, 5.8], "O43": [6.84, 2.03, 8.75], "O44": [7.85, 4.4, 8.65], "O46": [8.02, 9.22, 5.96], "O48": [3.03, 2.82, 8.76], "O49": [8.39, 0.39, 7.46], "O51": [3.49, 8.72, 10.48], "O52": [5.74, 3.68, 6.79], "O53": [7.39, 7.52, 0.78], "O56": [8.4, 2.4, 0.32], "O57": [8.96, 8.09, 3.87], "O58": [2.12, 3.12, 6.33], "O60": [6.91, -0.91, 1.71], "O61": [2.77, 10.84, 7.27], "O62": [4.48, 2.14, 2.88], "O63": [8.38, 11.12, 10.01], "O64": [9.84, 2.3, 8.39], "O65": [4.01, 6.06, 2.58], "O67": [5.57, 6.49, 5.72], "O70": [3.44, 8.67, 2.93], "O71": [10.83, 4.21, 6.9], "O72": [5.81, 9.47, 5.0], "Zr73": [6.23, 6.17, 1.8], "Zr74": [4.82, 2.28, 8.0], "Zr75": [7.75, 9.43, 0.34], "Zr76": [6.84, -0.05, 8.91], "Zr77": [2.77, 6.82, 7.41], "Zr78": [8.67, 6.4, 10.08], "Zr79": [10.37, 7.94, 2.38], "Zr80": [0.32, 10.96, 0.49], "Zr82": [2.66, 10.02, 9.13], "Zr83": [2.29, -1.12, 3.15], "Zr84": [5.49, 2.52, 4.64], "Zr86": [10.15, 0.24, 8.59], "Zr87": [6.45, 5.5, 7.39], "Zr88": [3.73, 3.91, 2.33], "Zr90": [5.27, 7.89, 9.57], "Zr91": [7.43, -0.3, 5.61], "Zr92": [3.95, 6.36, 4.55], "Zr93": [7.17, 7.7, 4.8], "Zr94": [8.17, 2.71, 7.3], "Zr95": [2.92, 7.57, 1.3], "Zr96": [10.55, 8.37, 8.41], "Zr99": [0.57, 5.29, 1.29], "Zr100": [4.24, 1.1, 11.43], "Zr101": [4.18, 9.77, 6.27], "Zr102": [8.65, 4.18, 3.92], "Zr103": [6.9, 3.53, 10.51], "Zr104": [2.31, 1.06, 5.92], "Zr105": [7.29, 1.14, 2.13], "Zr106": [9.74, 5.85, 6.49], "Se108": [10.02, 2.4, 0.76]}}, {"charge": "0", "unpaired_electrons": 0, "carriers": "on or beside the defect", "lowest_of_the_charges_tried_at_fermi_levels": "above 1.56 eV and below 3.68 eV", "formation_energy_in_r2scan_ev": 9.55, "bonds_of_the_added_Se": "O at 1.69, O at 1.75, O at 1.76 Å", "other_minima": [{"uncorrected_energy_over_this_in_hse06_ev": 0.16, "unpaired_electrons": 0}], "unpaired_electrons_tried_in_either_method": [0, 2], "starts": {"HSE06": 3, "r²SCAN": 49}, "largest_force_ev_per_angstrom": 0.031, "relaxed_positions_of_atoms_that_moved_over_0.15_angstrom": {"O1": [10.93, 1.08, 10.5], "O2": [1.08, 1.23, 7.49], "O3": [10.01, 6.34, 8.58], "O4": [5.34, 4.37, 1.14], "O5": [1.28, 9.29, 1.3], "O6": [9.04, 8.44, 9.72], "O7": [5.75, 10.85, 7.21], "O8": [2.4, 5.71, 5.6], "O9": [10.04, 6.53, 0.81], "O10": [9.73, 4.09, 2.22], "O11": [0.55, 10.27, 9.37], "O12": [8.19, 4.32, 6.02], "O13": [11.36, 8.76, 3.98], "O14": [4.48, 4.29, 4.29], "O15": [10.18, 10.05, 7.35], "O16": [4.83, 7.07, 0.51], "O17": [-0.19, 7.94, 6.18], "O18": [6.05, 1.64, 0.58], "O19": [7.85, 5.08, 11.36], "O21": [2.03, 5.18, 8.44], "O23": [7.89, 6.7, 6.51], "O24": [0.38, 3.92, 10.3], "O26": [2.4, 5.67, 0.35], "O27": [3.44, 10.75, 4.6], "O28": [9.28, -0.19, 4.78], "O30": [2.71, 0.03, 10.57], "O31": [3.13, 2.91, 0.55], "O32": [5.94, 7.92, 3.11], "O33": [4.87, 0.6, 9.41], "O35": [1.17, 6.91, 2.24], "O36": [7.38, 5.8, 3.52], "O37": [4.4, 6.15, 8.46], "O38": [1.72, 8.18, 8.4], "O39": [9.53, 9.55, 1.35], "O40": [6.88, 6.76, 9.04], "O41": [3.34, 8.01, 5.76], "O42": [7.11, 1.77, 5.82], "O43": [6.84, 2.03, 8.74], "O44": [7.85, 4.39, 8.67], "O46": [8.02, 9.21, 5.96], "O49": [8.38, 0.38, 7.48], "O50": [9.03, 12.23, 2.33], "O51": [3.48, 8.71, 10.46], "O52": [5.7, 3.7, 6.79], "O53": [7.42, 7.53, 0.83], "O56": [8.49, 2.42, 0.33], "O57": [8.94, 8.12, 3.85], "O58": [2.13, 3.13, 6.3], "O60": [6.86, -0.92, 1.7], "O61": [2.76, 10.86, 7.27], "O62": [4.47, 2.15, 2.87], "O63": [8.39, 11.14, 10.03], "O64": [9.84, 2.28, 8.37], "O65": [4.0, 6.07, 2.57], "O67": [5.55, 6.5, 5.74], "O70": [3.42, 8.67, 2.94], "O71": [10.82, 4.2, 6.92], "O72": [5.81, 9.47, 5.01], "Zr73": [6.23, 6.18, 1.81], "Zr74": [4.82, 2.28, 7.98], "Zr75": [7.74, 9.45, 0.36], "Zr76": [6.84, -0.04, 8.93], "Zr77": [2.79, 6.82, 7.41], "Zr78": [8.69, 6.42, 10.12], "Zr79": [10.35, 7.95, 2.37], "Zr80": [0.33, 10.97, 0.49], "Zr82": [2.67, 10.03, 9.13], "Zr83": [2.27, -1.11, 3.16], "Zr84": [5.5, 2.54, 4.63], "Zr86": [10.15, 0.24, 8.57], "Zr87": [6.48, 5.5, 7.39], "Zr88": [3.71, 3.92, 2.32], "Zr90": [5.27, 7.89, 9.57], "Zr91": [7.41, -0.29, 5.63], "Zr92": [3.95, 6.39, 4.55], "Zr93": [7.16, 7.7, 4.81], "Zr94": [8.17, 2.72, 7.3], "Zr95": [2.91, 7.57, 1.3], "Zr96": [10.56, 8.37, 8.42], "Zr99": [0.54, 5.3, 1.25], "Zr100": [4.27, 1.11, 11.44], "Zr101": [4.17, 9.78, 6.28], "Zr102": [8.66, 4.23, 3.89], "Zr103": [6.93, 3.52, 10.52], "Zr104": [2.3, 1.08, 5.88], "Zr105": [7.33, 1.14, 2.16], "Zr106": [9.72, 5.84, 6.54], "Se108": [10.15, 2.38, 0.67]}}, {"charge": "−1", "unpaired_electrons": 1, "carriers": "on or beside the defect", "lowest_of_the_charges_tried_at_fermi_levels": "above 3.68 eV", "formation_energy_in_r2scan_ev": 12.3, "correction_included_in_hse06_ev": 0.09, "bonds_of_the_added_Se": "O at 1.72, O at 1.77 Å", "atoms_with_most_spin": [{"atom": "Se108", "spin": 0.61}, {"atom": "O50", "spin": 0.1, "from_the_added_atom_angstrom": 2.5, "bonds": "Zr at 2.01, Zr at 2.08 Å"}], "other_minima": [{"uncorrected_energy_over_this_in_hse06_ev": 0.23, "unpaired_electrons": 1}], "unpaired_electrons_tried_in_either_method": [1], "starts": {"HSE06": 2, "r²SCAN": 38}, "largest_force_ev_per_angstrom": 0.033, "relaxed_positions_of_atoms_that_moved_over_0.15_angstrom": {"O1": [10.84, 1.02, 10.53], "O2": [1.01, 1.28, 7.41], "O3": [10.0, 6.29, 8.6], "O4": [5.35, 4.39, 1.2], "O5": [1.27, 9.27, 1.35], "O6": [9.02, 8.39, 9.73], "O7": [5.77, 10.9, 7.24], "O9": [10.1, 6.48, 0.74], "O10": [9.78, 4.13, 2.18], "O11": [0.52, 10.24, 9.39], "O12": [8.26, 4.24, 5.99], "O13": [11.35, 8.72, 4.0], "O14": [4.61, 4.42, 4.29], "O15": [10.18, 10.03, 7.37], "O16": [4.94, 7.33, 0.67], "O17": [-0.26, 7.91, 6.2], "O18": [5.92, 1.62, 0.69], "O19": [7.86, 5.02, 11.39], "O23": [7.84, 6.64, 6.59], "O24": [1.18, 4.04, 10.22], "O27": [3.45, 10.79, 4.61], "O28": [9.29, -0.19, 4.8], "O30": [2.65, 0.0, 10.57], "O31": [3.19, 2.87, 0.63], "O32": [5.88, 7.86, 3.25], "O33": [4.86, 0.55, 9.45], "O35": [1.17, 6.86, 2.2], "O36": [7.4, 5.79, 3.56], "O37": [4.46, 6.21, 8.48], "O38": [1.71, 8.18, 8.34], "O39": [9.52, 9.5, 1.38], "O40": [6.86, 6.76, 9.18], "O41": [3.3, 8.13, 5.74], "O42": [7.12, 1.78, 5.88], "O43": [6.82, 2.03, 8.82], "O44": [7.8, 4.4, 8.7], "O46": [8.02, 9.21, 6.01], "O47": [5.18, 3.85, 9.42], "O49": [8.4, 0.41, 7.52], "O50": [9.06, 12.23, 2.34], "O51": [3.42, 8.69, 10.45], "O52": [5.72, 3.72, 6.85], "O53": [7.55, 7.48, 0.97], "O56": [8.22, 2.21, 0.44], "O57": [8.93, 8.1, 3.89], "O61": [2.75, 10.92, 7.3], "O62": [4.46, 2.17, 3.08], "O63": [8.4, 11.08, 10.04], "O64": [9.82, 2.33, 8.5], "O65": [3.99, 6.07, 2.54], "O67": [5.47, 6.58, 5.85], "O71": [10.82, 4.18, 6.91], "O72": [5.81, 9.48, 5.07], "Zr73": [6.24, 6.18, 1.87], "Zr74": [4.82, 2.25, 8.02], "Zr75": [7.73, 9.39, 0.38], "Zr76": [6.86, -0.05, 8.97], "Zr77": [2.88, 6.87, 7.35], "Zr78": [8.71, 6.37, 10.17], "Zr79": [10.35, 7.87, 2.38], "Zr80": [0.28, 10.95, 0.53], "Zr82": [2.62, 10.02, 9.12], "Zr83": [2.26, -1.13, 3.21], "Zr84": [5.54, 2.66, 4.72], "Zr86": [10.15, 0.23, 8.58], "Zr87": [6.36, 5.54, 7.52], "Zr88": [3.74, 3.91, 2.39], "Zr90": [5.23, 7.89, 9.63], "Zr91": [7.43, -0.28, 5.65], "Zr92": [3.97, 6.56, 4.48], "Zr93": [7.16, 7.68, 4.9], "Zr94": [8.16, 2.74, 7.37], "Zr96": [10.54, 8.33, 8.43], "Zr97": [3.26, 4.48, 9.79], "Zr101": [4.18, 9.86, 6.31], "Zr102": [8.72, 4.22, 3.87], "Zr103": [6.82, 3.5, 10.57], "Zr104": [2.33, 1.14, 5.87], "Zr106": [9.69, 5.79, 6.56], "Se108": [9.92, 2.4, 0.5]}}]}